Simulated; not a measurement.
{"step": "N(CH3)3* → CH3N(CH2)CH3* + H*", "face": "Al₃Sc(111)", "about": "Part of a network of reactions for the thermal atomic layer deposition of Al3Sc on itself. The slab was cut from the crystal at rev-vdW-DF2's lattice (a = 4.094 Å), and is 7.3 Å thick, with its lowest 50% of atoms held and Al and Sc outermost. In rev-vdW-DF2 it had the lowest surface energy of 9 endings of 5 low-index faces that aren't polar, each in its smallest cell, at chemical potentials midway between those of the film's equilibria with its two neighbouring solids. In rev-vdW-DF2's tests of this slab with Cl, CO and an adatom, a finer k-mesh than the energies' moved an energy of adsorption by up to 0.03 eV (2.3%), a wider cell (where the site was the same) by 0.04 eV (2.8%), and more held layers by 0.11 eV (7.6%), where the percentages are of those energies' mean size.", "method": "Plane-wave PAW DFT in our DFT code. rev-vdW-DF2 made the structures and vibrations, from starts that learned potentials proposed, and r²SCAN+rVV10, optB88-vdW and RPBE are single points on those structures. optB88-vdW is close kin to rev-vdW-DF2, so their agreement shows little, and RPBE has no dispersion, so it binds large fragments too weakly. A star marks what is adsorbed. Each fragment is alone in its cell on a clean face, where a film that grows is crowded and rough. Energies are electronic, with no zero-point energy unless they say so. The slab is Al48Sc16, with its lowest 32 atoms held, in a cell of 1.16 nm² by 25 Å, with a dipole correction. Its k-mesh is 2×2 shifted for structures and 3×3 shifted for energies, which are extrapolated from a Gaussian smearing of 0.2 eV. Each energy had a search for lower electronic states. rev-vdW-DF2's also tested for a magnet, and the other methods have spin only where it found one. Wavenumbers are with the slab held still, so by the reduced mass the stretch of a bond to one of its atoms is too low, by up to about half where that atom is much the lighter. Reactants and products are each at their lowest found, and apart, from runs that aren't among those timed here. Free molecules and solids were relaxed in rev-vdW-DF2 too, in cells and meshes of their own, and each method has one cutoff for them and the slab. Atoms count as bonded within 1.22 times the sum of their covalent radii plus 0.1 Å, and hollows of different stacking aren't told apart.", "search": "The learned potential PET-MAD began 18 scans and 40 guesses with the bonds half made, and refined the lowest, which it also tried at 24 other places. Another learned potential climbed from 32 copies of the lowest tops. DFT tried 4 of the lowest paths, and a lower one may exist. Moves between sites and conformers are taken to be faster than the step. One calculator jumped between all these structures, which is the likely cause of any warning on its trajectory's energy.", "known_errors": ["Against 15 barriers of small molecules on Ru, Rh, Ir and NiAl, derived from measurements (three are those of functionals that match molecular beams, one of them RPBE), the mean absolute error was 0.41 eV (46% of the mean size) in rev-vdW-DF2, 0.50 (55%) in r²SCAN+rVV10, 0.35 (39%) in optB88-vdW and 0.16 (18%) in RPBE. On average rev-vdW-DF2 put the 7 from the gas 0.56 eV (77%) too low, the 5 splittings on the surface 0.29 eV (31%) too low and the 3 recombinations 0.28 eV (22%) too high. In rev-vdW-DF2, 29 differences between them of over 0.2 eV (0.87 on average) were 58% off, and 86% had the right sign. So rev-vdW-DF2 missed our pass mark (0.2 eV and 25%, with differences under 50% off and 85% right in sign). RPBE met it. Trends between faces are barely tested. No measured case had a halogen, a precursor or a large ligand, or was on Mo or a silicide.", "A random 162 steps were searched again on PET-MAD alone, about three times as hard and from another seed. In rev-vdW-DF2 its top was over 0.1 eV lower (about 14% of a typical barrier) in 24, and that much higher in 11. Only 10 of the lower ones were converged saddles that lead to the products, and those were at most 0.5 eV lower.", "As a test of the program alone, VASP made r²SCAN+rVV10 single points on the same structures for 1099 steps of smaller fragments without spin. Its barriers differed from our DFT code's by a mean 0.004 eV (0.6% of their mean size), and by at most 0.03."], "outcome": "The top is a saddle that was converged on DFT's forces, with a negative curvature along its mode. DFT relaxations from its two sides gave the structures before and after it. Those could stop at 0.05 eV/Å, so either may be a shelf and no true minimum.", "top_above_the_reactants_eV": {"rev-vdW-DF2": 1.23, "r²SCAN+rVV10": 1.33, "optB88-vdW": 1.29, "RPBE": 1.42, "range": "0.19 eV, 14% of their mean size (0.10 eV without RPBE)"}, "top_above_the_free_molecule_eV": {"rev-vdW-DF2": 0.21, "r²SCAN+rVV10": 0.23, "optB88-vdW": 0.2, "RPBE": 1.2, "range": "1.00 eV, 217% of their mean size (0.03 eV without RPBE)", "signs": "agree"}, "reaction_energy_eV": {"rev-vdW-DF2": -0.01, "r²SCAN+rVV10": -0.04, "optB88-vdW": 0.0, "RPBE": 0.23, "range": "0.27 eV, of values near zero (0.04 eV without RPBE)", "signs": "differ, but only by RPBE's"}, "rates": {"about": "By transition-state theory, at kT/h over the highest in free energy of the top and the two sides, with no tunnelling, diffusion or count of equivalent paths. Where two fragments meet, a constant is per site, and is to be multiplied by both coverages. The adsorbate's atoms vibrate harmonically on a rigid slab, with imaginary modes and those under 50 cm⁻¹ raised to that, which understates the entropy of what is loosely bound.", "°C": [200, 300, 400], "forward": {"rev-vdW-DF2_zero_point_change_to_the_top_eV": -0.21, "rev-vdW-DF2_prefactor_over_the_top_at_300_°C_per_s": "5.7e+12", "log10_rate_constant_per_s": {"rev-vdW-DF2": [1.7, 3.7, 5.1], "r²SCAN+rVV10": [0.7, 2.8, 4.4], "optB88-vdW": [1.1, 3.2, 4.7], "RPBE": [-0.2, 2.1, 3.7], "range": [1.9, 1.6, 1.4], "range_without_RPBE": [1.0, 0.9, 0.7]}}, "backward": {"rev-vdW-DF2_zero_point_change_to_the_top_eV": -0.04, "rev-vdW-DF2_prefactor_over_the_top_at_300_°C_per_s": "2.8e+13", "log10_rate_constant_per_s": {"rev-vdW-DF2": [0.5, 2.8, 4.5], "r²SCAN+rVV10": [-0.8, 1.7, 3.5], "optB88-vdW": [0.1, 2.5, 4.1], "RPBE": [1.1, 3.3, 4.9], "range": [1.9, 1.6, 1.4], "range_without_RPBE": [1.3, 1.1, 1.0]}}, "from_the_gas": {"about": "Of an ideal gas that is trapped at every collision, and then either leaves or takes this step, on 15 sites a nm².", "collisions_per_site_and_s_at_10_Pa": [11000.0, 9500.0, 8800.0], "log10_chance_per_collision": {"rev-vdW-DF2": [-4.9, -4.5, -4.3], "r²SCAN+rVV10": [-5.1, -4.7, -4.4], "optB88-vdW": [-4.7, -4.4, -4.2], "RPBE": [-15.4, -13.2, -11.7], "range": [10.7, 8.8, 7.5], "range_without_RPBE": [0.4, 0.3, 0.2]}}}, "in_rev-vdW-DF2": {"apart": {"N(CH3)3*": "N to 1 Sc", "CH3N(CH2)CH3*": "C to 1 Al and 1 Sc; N to 1 Sc", "H*": "H to 2 Al and 1 Sc"}, "along_the_path": {"before": {"eV_against_the_top_on_the_structures_mesh": -1.24, "parting_C6–H8_Å": 1.1, "bonded": "N to 1 Sc"}, "top": {"eV_against_the_top_on_the_structures_mesh": 0.0, "parting_C6–H8_Å": 1.65, "bonded": "N to 1 Sc; C to 1 Sc; H to 1 Al and 1 Sc"}, "after": {"eV_against_the_top_on_the_structures_mesh": -1.14, "parting_C6–H8_Å": 2.99, "bonded": "N to 1 Sc; C to 1 Al and 1 Sc; H to 2 Al and 1 Sc"}}, "at_the_top": {"bonds_to_the_slab_Å": {"N5–Sc(s)": [2.4], "C6–Sc(s)": [2.51], "H8–Al(s)": [1.89], "H8–Sc(s)": [1.97]}, "own_bonds_Å": {"C1–N5": 1.47, "N5–C6": 1.44, "N5–C10": 1.47}, "bader_charge_e": -0.76, "bader_charges_e": {"C1": 0.3, "N5": -1.05, "C6": 0.11, "C10": 0.31}, "work_function_eV": {"clean": 4.43, "with_it": 3.66}, "d_band_centre_of_the_bonded_atoms_when_clean_eV": 1.95, "largest_move_of_a_slab_atom_Å": 0.3, "wavenumbers_cm-1": "1000i 44 49 123 159 176 258 273 325 388 413 436 466 774 816 983 1009 1038 1051 1080 1144 1234 1258 1344 1384 1403 1423 1427 1434 1444 1446 2882 2892 2971 2983 2994 3022 3035 3059", "structure_Å": "C1 0.00 0.00 3.13; H2 0.45 0.88 2.65; H3 0.26 -0.01 4.20; H4 -1.09 0.06 3.01; N5 0.50 -1.23 2.48; C6 1.92 -1.28 2.34; H7 2.41 -0.31 2.46; H8 2.12 -2.33 1.08; H9 2.42 -2.07 2.93; C10 -0.07 -2.42 3.15; H11 0.19 -2.40 4.22; H12 -1.16 -2.42 3.03; H13 0.34 -3.33 2.69; Sc(s) 0.77 -1.28 0.10; Al(s) 2.16 -3.84 -0.07"}}, "notes": ["No barrier was sought between the gas and its adsorbed state."], "run_times": ["a search for a fragment's poses with the learned potential PET-MAD (77 atoms): 401 s on 16 vCPUs (AMD EPYC).", "a search for a step's saddles with the learned potential PET-MAD (77 atoms): 1,940 s on 16 vCPUs (AMD EPYC).", "rev-vdW-DF2 search for a saddle and its ends in our DFT code, with the learned potential PET-MAD choosing the steps, 2 runs (77 atoms): 444 to 774 s each on 16 vCPUs (AMD EPYC).", "rev-vdW-DF2 relaxation of a slab in our DFT code (64 atoms): 17 s on 16 vCPUs (AMD EPYC).", "rev-vdW-DF2 single point on a slab in our DFT code, with a search for lower electronic states, 3 runs (64 to 77 atoms): 14 to 211 s each on 16 vCPUs (AMD EPYC).", "r²SCAN+rVV10 single point on a slab in our DFT code, with a search for lower electronic states, 2 runs (64 to 77 atoms): 59 to 115 s each on 16 vCPUs (AMD EPYC).", "optB88-vdW single point on a slab in our DFT code, with a search for lower electronic states, 2 runs (64 to 77 atoms): 23 to 43 s each on 16 vCPUs (AMD EPYC).", "RPBE single point on a slab in our DFT code, with a search for lower electronic states, 2 runs (64 to 77 atoms): 12 to 26 s each on 16 vCPUs (AMD EPYC).", "searches for saddles and their ends with a learned potential, and not DFT (77 atoms): 23 s on one shared H100.", "rev-vdW-DF2 force constants of an adsorbate by finite differences in our DFT code, 3 runs (77 atoms): 308 to 446 s each on 16 vCPUs (AMD EPYC)."]}